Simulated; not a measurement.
{"formula": "Ca3Co4Ga4", "space_group": "I-43m", "property": "electric field gradients and quadrupole couplings", "method": {"name": "r²SCAN", "program": "dft", "known_error": "In our tests on 74 crystals, none a known magnet or with a U, 83 quadrupole couplings lay typically 10% from the measured ones, but small ones can be far off, and in four salts with nearly degenerate d orbitals Fe's Mössbauer splittings were mostly 1.6 to 3 times too large."}, "notes": ["The gradients are for atoms at rest. Vzz is the tensor's principal value of largest size. A coupling is the size of eQVzz/h, for the isotope's tabulated quadrupole moment Q (Stone, IAEA, INDC(NDS)-0833, 2021).", "The remaining notes are on the crystal's structure and ground state.", "r²SCAN puts the magnetic metals Cr, Fe and Co too low in energy beside many of their compounds, so one that has been made can seem unstable, most of all where that element is among its competing phases.", "r²SCAN can give a metal moments that are too large, or that the real one lacks, and can choose the wrong order."], "caution": "Some of these results are doubtful; see the notes after them.", "structure": {"cell": {"a": 7.376}, "sites": [["Ca", "6b", 0, 0.5, 0.5], ["Co", "8c", 0.1168, 0.1168, 0.1168], ["Ga", "8c", 0.301, 0.301, 0.301]], "relaxed_in": "r²SCAN", "starting_structure": "a calculated one, made by putting other elements into a structure from the Materials Project or the Crystallography Open Database and relaxing it with the learned potential PET-OMat"}, "values": {"sites": {"Ca": {"Vzz_1e21_V_per_m2": -5.31, "asymmetry": 0.0, "isotope": "43Ca", "quadrupole_coupling_size_MHz": 5.24, "highest_NQR_line_MHz": 1.12}, "Co": {"Vzz_1e21_V_per_m2": -1.66, "asymmetry": 0.38, "isotope": "59Co", "quadrupole_coupling_size_MHz": 16.9, "highest_NQR_line_MHz": 3.57}, "Ga": {"Vzz_1e21_V_per_m2": -10.6, "asymmetry": 0.03, "Vzz_axis": "along ⟨111⟩ (towards a neighbouring Co)", "isotope": "69Ga", "quadrupole_coupling_size_MHz": 43.7, "highest_NQR_line_MHz": 21.8}}}, "ground_state": {"method": "r²SCAN", "program": "dft", "energy_above_hull_meV_per_atom": 72, "magnetic_order": "antiferromagnetic"}, "notes_on_the_results": {"notes": ["Among the atoms of Ga, Vzz lies along 4 different directions.", "By Löwdin's projections, Ga's p orbital along the axis of Vzz holds 0.93 electrons, and the two across it 0.83 each on average. These counts move charge from anions to cations, so they compare only between sites with like neighbours, and to about 0.03 electron. In our tests an imbalance of under 0.2 electron followed the gradient poorly.", "At Ca and Co, a coarser mesh of k-points may change the gradient by up to a quarter, or by 0.04 × 10²¹ V/m² where it is small.", "The gradients are those of the magnetic state, whose order, uneven filling of the orbitals or slight distortion can give a site a gradient or an asymmetry that the structure's symmetry forbids. Where it makes a site's atoms differ, the largest is given. Vzz runs from −5.31 to −4.53 at Ca. An NQR line leaves out the hyperfine field of that order, which would split it.", "The remaining notes are on the crystal's structure and ground state.", "In its magnetic order, a distortion strains the crystal by up to 0.9% and shifts atoms by up to 0.07 Å, which is averaged out in the structure that is given."]}, "run_times": {"this_property": ["r²SCAN single point with electric field gradients, 2 runs (11 atoms, spin-polarised): 46 s (8×8×8 k-mesh) and 4.2 min (864 k-points) on 16 vCPUs.", "r²SCAN single point (11 atoms, 8×8×8 k-mesh, spin-polarised): 1.7 min on 16 vCPUs (Intel Xeon).", "Together these used 1.8 vCPU-hours."]}}